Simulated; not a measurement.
{"formula": "Ni4Ir3", "space_group": "I4/mmm", "property": "Mössbauer parameters", "of": {"nucleus": "193Ir"}, "method": {"name": "r²SCAN", "program": "dft", "known_error": "These runs use the DFT code's usual PAW data, as the ground state did."}, "notes": ["The hyperfine field rests on the calculated magnetic order, leaves out its orbital and dipolar parts, which can be as large, and isn't given as a value. It has hardly been tested at this nucleus, and may be several times off.", "Spin–orbit coupling is left out, which can move the gradients at and beside Ir. In our tests it moved some heavy elements' by next to nothing, and Bi's in Bi₂Se₃ by over half.", "The gradients are those of the magnetic state, whose order, uneven filling of the orbitals or slight distortion can give a site a gradient or an asymmetry that the structure's symmetry forbids.", "The remaining notes are on the crystal's structure and ground state.", "The magnetic orders were compared without spin–orbit coupling, which is strong on Ir, and can change which is lowest.", "r²SCAN can give a metal moments that are too large, or that the real one lacks, and can choose the wrong order."], "caution": "The crystal's structure or ground state is in some doubt; see the notes after the results.", "values": {"sites": {"Ir1": {"isomer_shift_mm_per_s": 0.52, "quadrupole_splitting_mm_per_s": 0.7, "Vzz_1e21_V_per_m2": 4.53, "asymmetry": 0, "Vzz_axis": "along c", "contact_hyperfine_field_T": null}, "Ir2": {"isomer_shift_mm_per_s": 0.44, "quadrupole_splitting_mm_per_s": 0.69, "Vzz_1e21_V_per_m2": 4.49, "asymmetry": 0, "Vzz_axis": "along c", "contact_hyperfine_field_T": null}}, "mean_isomer_shift_mm_per_s": 0.46}, "structure": {"cell": {"a": 2.654, "c": 24.546}, "sites": [["Ni", "4e", 0, 0, 0.1386], ["Ni", "4e", 0, 0, 0.4281], ["Ir", "2a", 0, 0, 0], ["Ir", "4e", 0, 0, 0.2887]], "relaxed_in": "r²SCAN", "starting_structure": "a calculated one from the Alexandria database"}, "ground_state": {"method": "r²SCAN", "program": "dft", "energy_above_hull_meV_per_atom": 76, "magnetic_order": "antiferromagnetic", "kind_of_order_is_decided_in_this_method": false}, "notes_on_the_results": {"notes": ["The parameters are for atoms at rest. Velocities are for the γ ray of 73 keV. The splitting has the sign of eQVzz, for the ground level's tabulated quadrupole moment Q of +751 mb (Stone, IAEA, INDC(NDS)-0833, 2021). A site's number counts its element's sites in the structure's order.", "At Ir1 the calculation gives a contact hyperfine field of size 45.3 T.", "At Ir2 the calculation gives a contact hyperfine field of size 9.3 T.", "By Löwdin's projections in the DFT code, Ir1's d orbitals hold 8.01 electrons, and dxy + dx²−y² − (dxz + dyz)/2 − dz² is −0.13, with z along the axis of Vzz; Ir2's d orbitals hold 7.92 electrons, and dxy + dx²−y² − (dxz + dyz)/2 − dz² is −0.04, with z along the axis of Vzz. These counts move charge from anions to cations, so they compare only between sites with like neighbours, and to about 0.03 electron. A positive imbalance makes Vzz more positive, but uneven p orbitals, which aren't counted, often outweigh it.", "The isomer shift is against Ir metal, from the density at the nucleus by a straight line that is fitted to the measured shifts of 7 sites. So few sites make the known error itself unsure, and five of them are complex ions, which we calculated in salts of our own choice.", "The remaining notes are on the crystal's structure and ground state.", "The magnetic order is undecided, since the lowest states are too close to rank with confidence."]}, "run_times": {"this_property": ["r²SCAN single point with electric field gradients (14 atoms, 1,156 k-points, spin-polarised): 99 s on 16 vCPUs (Intel Xeon).", "r²SCAN single point with electric field gradients on a coarser k-mesh as a check (14 atoms, 484 k-points, spin-polarised): 3.6 min on 4 vCPUs (Intel Xeon).", "r²SCAN single point (14 atoms, 484 k-points, spin-polarised): 43 s on 16 vCPUs (AMD EPYC).", "Together these used 52 vCPU-minutes."]}}